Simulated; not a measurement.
{"formula": "Li4AsF", "space_group": "Cmc2_1", "property": "effective masses", "method": {"name": "r²SCAN without spin–orbit coupling or phonons, as the bare bands' conductivity masses, averaged over each edge's carriers at 300 K", "program": "The DFT code and BoltzTraP2 26.3.1", "known_error": "In our tests against HSE06 with spin–orbit coupling, r²SCAN's mean masses were 8% off for the electrons of 12 semiconductors and 13% off for the holes of nine, which were mostly too light."}, "notes": ["A carrier's mass is the harmonic mean over directions.", "The distance to the next band is the least at one k-point, among the states within 0.1 eV of the edge.", "Coordinates of k are in the reciprocal axes of the conventional cell.", "The remaining notes are on the crystal's structure and ground state.", "The gap in r²SCAN is typically 20 to 30% too narrow, by our tests."], "values": {"electron_mass_mₑ": 0.54, "electron_masses_by_direction_mₑ": {"along c": 0.39, "along a": 0.47, "along b": 1.2}, "electron_density_of_states_mass_mₑ": 1.1, "effective_density_of_conduction_states_at_300_K_per_cm3": 2.8e+19, "conduction_bottom_at": "Γ", "distance_to_the_next_conduction_band_eV": 0.5, "hole_mass_mₑ": 0.55, "hole_masses_by_direction_mₑ": {"along a": 0.22, "along c": 1.7, "along b": 2.4}, "hole_density_of_states_mass_mₑ": 0.91, "effective_density_of_valence_states_at_300_K_per_cm3": 2.2e+19, "valence_top_at": "zone-boundary point k = (0, 1, 0)", "distance_to_the_next_valence_band_eV": 0.51}, "structure": {"cell": {"a": 4.317, "b": 13.505, "c": 5.404}, "sites": [["Li", "4a", 0, 0.0322, 0], ["Li", "4a", 0, 0.1779, 0.4019], ["Li", "4a", 0, 0.2017, 0.8941], ["Li", "4a", 0, 0.4272, 0.1644], ["As", "4a", 0, 0.3638, 0.6492], ["F", "4a", 0, 0.0864, 0.6712]], "relaxed_in": "r²SCAN", "starting_structure": "a calculated one from the Alexandria database"}, "ground_state": {"method": "r²SCAN", "program": "dft", "energy_above_hull_meV_per_atom": 55, "magnetic_order": "none"}, "run_times": {"this_property": ["r²SCAN single point with band energies (12 atoms, 72 k-points, bands at 70 k-points): 21 s on 4 vCPUs (Intel Xeon).", "r²SCAN single point with band energies, 5 runs (12 atoms, 72 k-points): from 13 s (bands at 253 k-points) to 18 s (bands at 259 k-points) on 16 vCPUs (Intel Xeon), summing to 73 s.", "BoltzTraP2, band interpolation and Boltzmann transport (12 atoms, 4 bands, 801 irreducible k-points): 27 s on 4 vCPUs (AMD EPYC).", "Together these used 23 vCPU-minutes."]}}